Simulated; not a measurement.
{"formula": "LiAg2AsBr6", "space_group": "R3", "property": "effective masses", "method": {"name": "r²SCAN+rVV10 without spin–orbit coupling or phonons, as the bare bands' conductivity masses, averaged over each edge's carriers at 300 K", "program": "The DFT code and BoltzTraP2 26.3.1", "known_error": "In our tests against HSE06 with spin–orbit coupling, r²SCAN's mean masses were 8% off for the electrons of 12 semiconductors and 13% off for the holes of nine, which were mostly too light."}, "notes": ["A carrier's mass is the harmonic mean over directions.", "The distance to the next band is the least at one k-point, among the states within 0.1 eV of the edge.", "Coordinates of k are in the reciprocal axes of the conventional cell.", "The remaining notes are on the crystal's structure and ground state.", "r²SCAN+rVV10 puts Cu's and Ag's filled d levels too high, so such a compound's gap is typically 1 to 2 eV too narrow, and can close."], "values": {"electron_mass_mₑ": 1.6, "electron_masses_by_direction_mₑ": {"in the ab plane": 1.3, "along c": 3.0}, "electron_density_of_states_mass_mₑ": 1.8, "effective_density_of_conduction_states_at_300_K_per_cm3": 6.1e+19, "conduction_bottom_at": "Γ", "distance_to_the_next_conduction_band_eV": 0.23, "hole_mass_mₑ": 1.2, "hole_masses_by_direction_mₑ": {"in the ab plane": 1.3, "along c": 1.0}, "hole_density_of_states_mass_mₑ": 3.7, "effective_density_of_valence_states_at_300_K_per_cm3": 1.8e+20, "valence_top_at": "zone-boundary point k = (0, 0.5, 1)", "distance_to_the_next_valence_band_eV": 0.15}, "structure": {"cell": {"a": 6.822, "c": 19.627}, "sites": [["Li", "3a", 0, 0, 0], ["Ag", "3a", 0, 0, 0.1669], ["Ag", "3a", 0, 0, 0.6668], ["As", "3a", 0, 0, 0.3438], ["Br", "9b", 0.0161, 0.3474, 0.0863], ["Br", "9b", 0.0237, 0.6843, 0.9276]], "relaxed_in": "r²SCAN+rVV10", "starting_structure": "a calculated one from the Alexandria database"}, "ground_state": {"method": "r²SCAN+rVV10", "program": "dft", "energy_above_hull_meV_per_atom": 39, "magnetic_order": "none"}, "run_times": {"this_property": ["r²SCAN+rVV10 single point with band energies (10 atoms, 50 k-points, bands at 40 k-points): 18 s on 4 vCPUs (Intel Xeon).", "r²SCAN+rVV10 single point with band energies, 4 runs (10 atoms, 50 k-points): from 22 s (bands at 264 k-points) to 40 s (bands at 320 k-points) on 16 vCPUs (Intel Xeon), summing to 2.0 min.", "BoltzTraP2, band interpolation and Boltzmann transport (10 atoms, 5 bands, 554 irreducible k-points): 8 s on 4 vCPUs (AMD EPYC).", "Together these used 35 vCPU-minutes."]}}